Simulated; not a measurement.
{"formula": "ZrNbZn4", "space_group": "F-43m", "property": "orbital make-up of the electronic states", "method": {"name": "r²SCAN, with Löwdin's projections of the states", "program": "our DFT code", "known_error": "In our tests on 61 crystals, our DFT code and VASP agreed within 0.05 eV on a centre and 1 point on a share nine times in ten, but another choice of orbitals often changes a share by 10 to 60% of itself, and typically moves a centre by 0.1 eV, or by 0.3 for an early metal's d and 0.7 for a metal's p."}, "notes": ["Our DFT code projects the states on free atoms' orbitals, made orthogonal by Löwdin's method, and our own script averages over energy, so counts and shares are approximate.", "A shell's centre is the mean energy of the middle 80% of its filled states, over all its element's atoms, and its marks are the means around their 10% and 90% points. Its count includes its share of the bonds, so a formally empty shell has one too.", "In our tests against measurement (in arXiv:1505.05245 and arXiv:2007.11150), r²SCAN put the d states of Zn and Cd 1.6 to 3.2 eV too high.", "Energies are from the Fermi level, and states are counted down to −17 eV. A shell may have gaps between its marks, so its centre is a mean and needn't be a level. Weight in a distant band can pull a mark far out, and the centre too.", "Densities of states are of both spins, and are converged to about 5%, except beside narrow peaks and in dips. Those at the Fermi level are averaged over about 0.1 eV, so beside a steep edge they take in its tail.", "The rest of the states lies in shells that aren't named, such as most elements' outer s, or in no orbital, as between the atoms. Most metals' empty p shells aren't projected on, so their neighbours' counts and shares take in part of that weight.", "The remaining notes are on the crystal's structure and ground state.", "r²SCAN can give a metal moments that are too large, or that the real one lacks, and can choose the wrong order."], "caution": "The crystal's structure or ground state is in some doubt; see the notes after the results.", "values": {"filled_shells": {"Zr 4d": {"electrons_per_atom": 3.6, "centre_eV": -1.73, "lower_mark_eV": -5.6, "upper_mark_eV": -0.4}, "Nb 4d": {"electrons_per_atom": 4.8, "centre_eV": -1.55, "lower_mark_eV": -4.8, "upper_mark_eV": -0.4}, "Zn 3d": {"electrons_per_atom": 9.9, "centre_eV": -7.41, "lower_mark_eV": -8.0, "upper_mark_eV": -6.9}}, "states_at_the_fermi_level_per_eV_per_atom": 0.48, "mean_states_per_eV_per_atom_in_ranges_from_the_fermi_level": {"−1.5 to 0 eV": 0.72, "−0.3 to 0 eV": 0.4, "0 to 0.3 eV": 0.5, "0 to 1.5 eV": 0.41}, "shares_at_the_fermi_level_percent": {"Nb 4d": 43, "Zr 4d": 26, "Zn 3d": 2, "the rest": 29}, "states_at_the_fermi_level_per_eV_per_atom_of_its_element": {"Zr 4d": 0.75, "Nb 4d": 1.25, "Zn 3d": 0.014}}, "structure": {"cell": {"a": 7.216}, "sites": [["Zr", "4a", 0, 0, 0], ["Nb", "4c", 0.25, 0.25, 0.25], ["Zn", "16e", 0.6245, 0.6245, 0.6245]], "relaxed_in": "r²SCAN", "starting_structure": "a calculated one from the Alexandria database"}, "ground_state": {"method": "r²SCAN", "program": "our DFT code", "energy_above_hull_meV_per_atom": 23, "magnetic_order": "antiferromagnetic"}, "notes_on_the_results": {"notes": ["Within 1.5 eV of the Fermi level the density of states, per eV and atom and averaged over about 0.1 eV, is highest (1.00) at −1.20 eV. It stays above half of that from −1.93 to −0.28 eV, which reaches beyond those 1.5 eV. Within 1.5 eV of the Fermi level it is lowest (0.087) at +1.15 eV.", "The remaining notes are on the crystal's structure and ground state.", "In its magnetic order, a distortion strains the crystal by up to 0.9% and shifts atoms by up to 0.03 Å, which is averaged out in the structure that is given."]}, "run_times": {"this_property": ["Our DFT code, r²SCAN single point with density of states (12 atoms, 8×8×8 k-mesh, 15×15×15 k-mesh for the density of states, spin-polarised): 79 s on 16 vCPUs (AMD EPYC)."]}}